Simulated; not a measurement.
{"formula": "MgAu2Ga", "space_group": "P6_3/mmc", "property": "surface energy and work function", "of": {"face": "(0 0 0 1)", "terminations": ["half a plane of Au, with Ga at 0.78 Å beneath it as cut", "half a plane of Au, with Mg at 1.39 Å beneath it as cut"]}, "method": {"name": "r²SCAN on a slab", "program": "dft", "known_error": "In our r²SCAN tests, work functions were 0.2 eV too low on average and up to 0.7 (37 faces of 16 crystals), and five elements' mean surface energies within 21% of measurement; compounds' are untested."}, "notes": ["The surface stress is rough: in our test on one face of a metal, it went from 0.8 to 1.9 N/m with the mesh and the thickness.", "The cut leaves half of one plane on each side, and a face that ends in a whole plane can have very different values.", "The cut breaks 18.0 Mg–Au (2.89 to 2.95 Å), 18.0 Mg–Ga (3.34 Å), 12.0 Au–Au (2.78 to 2.97 Å) and 9.0 Au–Ga (2.65 Å) bonds per nm², for the two new faces together.", "The slab's two sides differ, so its energy and stress are their means, and any pair of numbers is in the order of the terminations.", "The slab is bare and stoichiometric. A learned potential (PET-OMat) chose its cut and starting positions, from which r²SCAN relaxed it, with its middle held. A reconstruction may have been missed, and no other thickness was tried.", "The values leave out spin–orbit coupling."], "structure": {"cell": {"a": 4.387, "c": 8.682}, "sites": [["Mg", "2c", "1/3", "2/3", 0.25], ["Au", "4f", "1/3", "2/3", 0.5897], ["Ga", "2a", 0, 0, 0]], "relaxed_in": "r²SCAN", "starting_structure": "a measured one from the Crystallography Open Database", "slab": {"atoms": 32, "thickness_A": 17.4, "surface_cell": {"a": 4.39, "b": 7.6, "gamma": 90.0}}}, "values": {"mean_surface_energy_J_per_m2": 1.11, "work_function_eV": [4.37, 3.81], "mean_tensile_surface_stress_averaged_over_directions_N_per_m": 0.8, "outer_atoms_move_out_from_slab_middle_A": [{"Au": -0.41}, {"Au": -0.21}]}, "ground_state": {"method": "r²SCAN", "program": "dft", "energy_above_hull_meV_per_atom": 0, "magnetic_order": "none"}, "notes_on_the_results": {"notes": ["Another cut of this face gives 1.02 J/m², as the mean of its two sides.", "Another cut of this face gives 1.13 J/m²."]}, "run_times": {"this_property": ["The learned potential PET-OMat, first guess at the structure, which DFT may not use (8 atoms): 7 s on 4 vCPUs (AMD EPYC).", "The learned potential PET-OMat, screening and relaxations of candidate slabs, 3 runs (at most 112 atoms): from 49 s (1 face) to 8.3 min (13 faces) on 16 vCPUs, summing to 10 min.", "r²SCAN relaxation in a fixed cell, 7 runs (cell with vacuum): from 24 s (16 atoms, 81 k-points, 6 steps) to 2.0 min (32 atoms, 45 k-points, 6 steps) on 16 vCPUs (AMD EPYC), summing to 8.5 min.", "r²SCAN single point, 8 runs: from 14 s (16 atoms, 169 k-points, cell with vacuum) to 2.0 min (32 atoms, 104 k-points, cell with vacuum) on 16 vCPUs (AMD EPYC), summing to 8.4 min.", "r²SCAN single point, 3 runs (8 atoms): from 25 s (1,352 k-points) to 2.2 min (1,495 k-points) on 4 vCPUs (AMD EPYC), summing to 4.0 min.", "Together these used 7.4 vCPU-hours.", "These runs were for 7 cuts of its faces together."]}}